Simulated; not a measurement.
{"formula": "Nb2Ni9Ga", "space_group": "P4/mmm", "property": "relaxed structure and formation energy", "method": {"name": "r²SCAN", "program": "dft", "known_error": "On alloys and other crystals with few anions or none in our tests, it missed measured formation enthalpies by 0.05 eV per atom and volumes by 1.5% on average. Its competing phases and elements may have used any of our builds. Put on one zero, their energies agreed within 0.13 meV per atom in nine of ten, but about one magnetic run in fifty ended in another state."}, "notes": ["A learned potential took the relaxation's first steps, and DFT finished it. No distortion of lower symmetry was looked for, except any that an order of spins or orbitals brings, so the crystal may be unstable against one.", "The hull is built from a list of measured and predicted phases of these elements, in the same method. Most of those were relaxed by a learned potential and then loosely by DFT, which in a few left the potential's cell as it was.", "In our tests the cohesive energies of 22 transition metals missed by 0.4 eV per atom on average, and a compound carries its elements' errors in proportion.", "The states at the Fermi level are averaged over about 0.1 eV.", "A label such as Ni1 counts that element's sites, in the structure's order.", "The formation energy is relative to bcc Nb, ferromagnetic fcc Ni and α-Ga.", "Our list of phases has no other structure of this formula, so none was compared."], "values": {"formation_energy_eV_per_atom": -0.253, "energy_above_hull_meV_per_atom": 42, "cohesive_energy_eV_per_atom": 5.05, "band_gap_eV": 0.0, "states_at_fermi_level_per_eV_per_atom": 0.65, "unenhanced_sommerfeld_coefficient_mJ_per_K2_per_mol_of_atoms": 1.53, "density_g_per_cm3": 9.25, "volume_Å3_per_atom": 11.73, "magnetic_order": "none", "dimensions_of_bonding": 3, "is_polar": false, "nearest_neighbours_Å": {"Nb–Ni": 2.52, "Ni–Ga": 2.52, "Ni–Ni": 2.52}, "neighbours": {"Nb": "12 Ni (4 at 2.52, 4 at 2.56 and 4 at 2.60 Å) [cuboctahedron]", "Ni1": "8 Ni at 2.52 Å and 4 Ga at 2.56 Å [cuboctahedron]", "Ni2": "8 Ni (4 at 2.55 and 4 at 2.56 Å) and 4 Nb at 2.60 Å [cuboctahedron]", "Ni3": "8 Ni (4 at 2.55 and 4 at 2.57 Å) and 4 Nb at 2.56 Å [cuboctahedron]", "Ni4": "8 Ni (2 at 2.52, 4 at 2.56 and 2 at 2.57 Å), 2 Ga at 2.52 Å and 2 Nb at 2.52 Å [cuboctahedron]", "Ga": "12 Ni (8 at 2.52 and 4 at 2.56 Å) [cuboctahedron]"}, "shortest_distances_of_other_pairs_Å": {"Nb–Ga": 3.51, "Nb–Nb": 3.62, "Ga–Ga": 3.62}, "lowest_mixture_of_other_formulas": [{"formula": "NbNi6Ga", "space_group": "P4/mmm", "share_of_atoms": 0.667, "formation_energy_eV_per_atom": -0.303, "structure_is_by_analogy": true}, {"formula": "NbNi3", "space_group": "Pmmn", "share_of_atoms": 0.333, "formation_energy_eV_per_atom": -0.281, "structure_is_from": "the Materials Project"}], "energy_above_that_mixture_meV_per_atom": 42}, "structure": {"cell": {"a": 3.619, "c": 10.751}, "sites": [["Nb", "2g", 0, 0, 0.3262], ["Ni", "1c", 0.5, 0.5, 0], ["Ni", "2e", 0, 0.5, 0.5], ["Ni", "2h", 0.5, 0.5, 0.3326], ["Ni", "4i", 0, 0.5, 0.1629], ["Ga", "1a", 0, 0, 0]], "relaxed_in": "r²SCAN", "before_relaxation": {"source": "a calculated one from the Alexandria database", "space_group": "P4/mmm", "cell": {"a": 3.662, "c": 10.886}, "sites": [["Nb", "2g", 0, 0, 0.3265], ["Ni", "1c", 0.5, 0.5, 0], ["Ni", "2e", 0, 0.5, 0.5], ["Ni", "2h", 0.5, 0.5, 0.333], ["Ni", "4i", 0, 0.5, 0.1634], ["Ga", "1a", 0, 0, 0]]}}, "notes_on_the_results": {"notes": ["No lower state came from starting with parallel or opposed spins."]}, "run_times": {"relaxation_and_ground_state": ["The learned potential PET-OMat, first guess at the structure, which DFT may not use (12 atoms): 11 s on 4 vCPUs (AMD EPYC).", "r²SCAN single point, 6 runs (12 atoms): from 10 s (256 k-points, light settings) to 29 s (100 k-points, spin-polarised) on 4 vCPUs, summing to 1.7 min.", "r²SCAN single point, 4 runs (24 atoms, 128 k-points, spin-polarised, light settings): 10 to 50 s each on 16 vCPUs, summing to 1.8 min.", "r²SCAN relaxation (12 atoms, 256 k-points, 5 steps): 17 s on 16 vCPUs (Intel Xeon).", "r²SCAN single point with band energies (12 atoms, 324 k-points, bands at 170 k-points): 14 s on 16 vCPUs (Intel Xeon).", "Together these used 44 vCPU-minutes."]}}